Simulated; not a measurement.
{"formula": "Na3Ca2EuBiSb2", "space_group": "Amm2", "property": "magnetic ground state among collinear orders", "method": {"name": "r²SCAN+rVV10", "program": "dft", "known_error": "On compounds whose moments are Eu's in our tests, it told rightly whether a magnet has a net moment or is an antiferromagnet in 40 of 65, gave a net moment to 25 of the 51 antiferromagnets, and gave moments to all 6 that have no magnetic order. Its competing phases and elements may have used any of our builds. Put on one zero, their energies agreed within 0.13 meV per atom in nine of ten, but about one magnetic run in fifty ended in another state."}, "notes": ["The moments are spins alone, and a site's is that within a sphere whose radius is about 0.4 of its atom's shortest bond.", "The values with spin–orbit coupling rest on a further run, with no atom moved and the spins started along c. All the others leave it out.", "r²SCAN can make the volume of a compound of divalent Eu 5% too small.", "r²SCAN puts europium's filled 4f states too high, so the real gap may be much wider than r²SCAN's.", "The ground state's two gaps alone don't show whether spin–orbit coupling has inverted the bands.", "With spin–orbit coupling a gap in r²SCAN+rVV10 is usually too narrow, unless the bands are inverted, so it needn't be nearer the real one than the gap without."], "caution": "Some of these results are doubtful; see the notes after them.", "structure": {"cell": {"a": 4.738, "b": 14.01, "c": 7.99}, "sites": [["Na", "2a", 0, 0, 0], ["Na", "4d", 0, 0.1226, 0.3678], ["Ca", "4e", 0.5, 0.21, 0.0371], ["Eu", "2b", 0.5, 0, 0.6695], ["Bi", "2b", 0.5, 0, 0.2424], ["Sb", "4d", 0, 0.1689, 0.7472]], "relaxed_in": "r²SCAN+rVV10", "starting_structure": "a calculated one from the Open Quantum Materials Database"}, "values": {"magnetic_order": "ferromagnetic", "kind_of_order_is_decided_in_this_method": false, "net_moment_μB_per_formula_unit": 7.0, "magnetisation_T": 0.31, "site_moments_μB": {"Eu": 6.96}, "with_spin_orbit": {"sizes_of_spin_moments_μB": {"Eu": 6.93}, "net_spin_moment_μB_per_formula_unit": 6.98}, "without_it_on_the_same_k_points": {"sizes_of_spin_moments_μB": {"Eu": 6.96}, "net_spin_moment_μB_per_formula_unit": 7.0}, "list_of_orders": [{"order": "spins opposed in none of the Eu–Eu pairs at 4.74 Å, all at 7.99 Å and half at 8.06 Å", "energy_meV_per_magnetic_atom": -0.2}, {"order": "parallel spins", "energy_meV_per_magnetic_atom": 0}, {"order": "spins opposed in none of the Eu–Eu pairs at 4.74 Å, none at 7.99 Å and all at 8.06 Å", "energy_meV_per_magnetic_atom": 0.4}, {"order": "spins opposed in all of the Eu–Eu pairs at 4.74 Å, all at 7.99 Å and half at 8.06 Å", "energy_meV_per_magnetic_atom": 2.9}]}, "ground_state": {"method": "r²SCAN+rVV10", "program": "dft", "energy_above_hull_meV_per_atom": 4}, "notes_on_the_results": {"notes": ["By their coarse meshes of k-points, the list's energies can be several meV off.", "The magnetic order is undecided, since the lowest states are too close to rank with confidence. One of them has opposed spins and no net moment, and the values are for another.", "No state is clearly lower than this one, of those found from seven collinear starts. The list's distances and energies, per Eu, are from rougher runs with fewer k-points, on the structure relaxed from parallel spins. With the full k-points, and relaxed only where that promised a gain, the best other state lies 0.2 meV per Eu lower. That is so slight that parallel spins are shown by convention. The gap depends on the order: in r²SCAN+rVV10 and on the same k-points, another state, with opposed spins and no net moment, has a gap that is 0.11 eV wider. In the rougher runs, an opposed order at +2.9 meV per Eu has a gap in r²SCAN+rVV10 that is 0.17 eV wider than parallel spins'. The list leaves out further states, from +3.1 up."]}}